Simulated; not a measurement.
{"formula": "TiNi2Ru", "space_group": "P4/mmm", "property": "orbital make-up of the electronic states", "method": {"name": "r²SCAN, with Löwdin's projections of the states", "program": "our DFT code", "known_error": "In our tests on 61 crystals, our DFT code and VASP agreed within 0.05 eV on a centre and 1 point on a share nine times in ten, but another choice of orbitals often changes a share by 10 to 60% of itself, and typically moves a centre by 0.1 eV, or by 0.3 for an early metal's d and 0.7 for a metal's p."}, "notes": ["Our DFT code projects the states on free atoms' orbitals, made orthogonal by Löwdin's method, and our own script averages over energy, so counts and shares are approximate.", "A shell's centre is the mean energy of the middle 80% of its filled states, over all its element's atoms, and its marks are the means around their 10% and 90% points. Its count includes its share of the bonds, so a formally empty shell has one too.", "Energies are from the Fermi level, and states are counted down to −12 eV, or −17 for Ti 3d. A shell may have gaps between its marks, so its centre is a mean and needn't be a level. Weight in a distant band can pull a mark far out, and the centre too.", "Densities of states are of both spins, and are converged to about 5%, except beside narrow peaks and in dips. Those at the Fermi level are averaged over about 0.1 eV, so beside a steep edge they take in its tail.", "The rest of the states lies in shells that aren't named, such as most elements' outer s, or in no orbital, as between the atoms. Most metals' empty p shells aren't projected on, so their neighbours' counts and shares take in part of that weight.", "The remaining notes are on the crystal's structure and ground state.", "r²SCAN can give a metal moments that are too large, or that the real one lacks, and can choose the wrong order."], "caution": "The crystal's structure or ground state is in some doubt; see the notes after the results.", "values": {"filled_shells": {"Ti 3d": {"electrons_per_atom": 2.9, "centre_eV": -2.5, "lower_mark_eV": -4.7, "upper_mark_eV": -0.6}, "Ni 3d": {"electrons_per_atom": 8.8, "centre_eV": -2.17, "lower_mark_eV": -3.9, "upper_mark_eV": -0.8}, "Ru 4d": {"electrons_per_atom": 7.5, "centre_eV": -2.72, "lower_mark_eV": -4.7, "upper_mark_eV": -0.6}}, "states_at_the_fermi_level_per_eV_per_atom": 0.66, "mean_states_per_eV_per_atom_in_ranges_from_the_fermi_level": {"−1.5 to 0 eV": 1.44, "−0.3 to 0 eV": 0.83, "0 to 0.3 eV": 0.65, "0 to 1.5 eV": 0.6}, "shares_at_the_fermi_level_percent": {"Ru 4d": 37, "Ni 3d": 36, "Ti 3d": 14, "the rest": 13}, "states_at_the_fermi_level_per_eV_per_atom_of_its_element": {"Ti 3d": 0.37, "Ni 3d": 0.47, "Ru 4d": 0.98}}, "structure": {"cell": {"a": 3.614, "c": 3.788}, "sites": [["Ti", "1a", 0, 0, 0], ["Ni", "2e", 0, 0.5, 0.5], ["Ru", "1c", 0.5, 0.5, 0]], "relaxed_in": "r²SCAN", "starting_structure": "a calculated one from the Alexandria database"}, "ground_state": {"method": "r²SCAN", "program": "our DFT code", "energy_above_hull_meV_per_atom": 70, "magnetic_order": "ferromagnetic"}, "notes_on_the_results": {"notes": ["Within 1.5 eV of the Fermi level the density of states, per eV and atom and averaged over about 0.1 eV, is highest (2.50) at the lower end of that range. Within 1.5 eV of the Fermi level it is lowest (0.19) at +0.85 eV.", "The remaining notes are on the crystal's structure and ground state.", "The ground state leaves out spin–orbit coupling, which is strong on Ru, and can change or remove the moments, and with them the order and any gap."]}, "run_times": {"this_property": ["Our DFT code, r²SCAN single point with density of states (4 atoms, 900 k-points, 5,508-point k-mesh for the density of states, spin-polarised): 94 s on 4 vCPUs (Intel Xeon)."]}}